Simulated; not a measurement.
{"formula": "NaAlW2O8", "space_group": "C2/c", "property": "effective masses", "method": {"name": "r²SCAN without spin–orbit coupling or phonons, as the bare bands' conductivity masses, averaged over each edge's carriers at 300 K", "program": "The DFT code and BoltzTraP2 26.3.1"}, "notes": ["A carrier's mass is the harmonic mean over directions.", "The distance to the next band is the least at one k-point, among the states within 0.1 eV of the edge.", "Values are capped at 50 mₑ. A heavier mass is only rough, and the interpolation's noise can make it far too light.", "Coordinates of k are in the reciprocal axes of the conventional cell.", "The remaining notes are on the crystal's structure and ground state.", "In a wide-gap oxide of Ti, V, Nb, Ta, Mo or W, the gap in r²SCAN is typically 0 to 15% below the measured edge of absorption, by our tests."], "caution": "Some of these results are doubtful; see the notes after them.", "values": {"electron_mass_mₑ": 3.4, "electron_masses_by_direction_mₑ": {"along a": 2.2, "along b": 2.5, "along c": "over 50"}, "electron_density_of_states_mass_mₑ": 5.0, "effective_density_of_conduction_states_at_300_K_per_cm3": 2.8e+20, "conduction_bottom_at": "zone-boundary point k = (0.5, 0.5, −0.5)", "distance_to_the_next_conduction_band_eV": 0.14, "hole_mass_mₑ": 6.7, "hole_masses_by_direction_mₑ": {"at 14° from the normal to the bc plane": 5.3, "at 14° from c": 7.1, "along b": 8.8}, "hole_density_of_states_mass_mₑ": 8.3, "effective_density_of_valence_states_at_300_K_per_cm3": 6e+20, "valence_top_at": "Γ", "distance_to_the_next_valence_band_eV": 0.0}, "structure": {"cell": {"a": 9.676, "b": 5.272, "c": 13.154, "beta": 90.87}, "sites": [["Na", "4e", 0, 0.0805, 0.25], ["Al", "4a", 0, 0, 0], ["W", "8f", 0.1735, 0.4658, 0.6218], ["O", "8f", 0.0724, 0.1789, 0.6136], ["O", "8f", 0.0918, 0.2975, 0.0468], ["O", "8f", 0.1531, 0.0819, 0.4209], ["O", "8f", 0.173, 0.4188, 0.2458]], "relaxed_in": "r²SCAN", "starting_structure": "a calculated one from the Materials Cloud three-dimensional crystals database, as copied in the data set Massive Atomic Diversity"}, "ground_state": {"method": "r²SCAN", "program": "dft", "energy_above_hull_meV_per_atom": 20, "magnetic_order": "none"}, "notes_on_the_results": {"notes": ["Electrons, whose edge lies at the zone-boundary point k = (0.5, 0.5, −0.5): 2.21 mₑ along a, 2.51 along b and 53 along c, with a harmonic mean of 3.44. Their density-of-states mass, with all bands and valleys, is 4.96 mₑ. At the edge's own wavevector, the next band lies 0.32 eV higher. Among the states within 0.1 eV of the edge, that vertical distance falls to about 0.14 eV.", "The remaining notes are on the crystal's structure and ground state.", "The crystal lies 20 meV per atom above another structure of this formula, one built by analogy with a form of NaGaW₂O₈, in space group P2/c."], "on_the_method": {"known_error": "We have no test on bands as narrow as its electrons' and holes', whose masses depend strongly on the functional, and whose real carriers often hop as small polarons."}}, "run_times": {"this_property": ["r²SCAN single point with band energies, 5 runs (24 atoms, 30 k-points): from 11 s (bands at 57 k-points) to 34 s (bands at 320 k-points) on 16 vCPUs (AMD EPYC), summing to 2.0 min.", "r²SCAN single point with band energies (24 atoms, 30 k-points, bands at 1 k-point): 11 s on 4 vCPUs (AMD EPYC).", "BoltzTraP2, band interpolation and Boltzmann transport (24 atoms, 17 bands, 399 irreducible k-points): 9 s on 4 vCPUs (AMD EPYC).", "Together these used 33 vCPU-minutes."]}}